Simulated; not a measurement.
{"material": "amorphous Ge₄₇Se₃₁Te₂₂", "nominal_atomic_percent": {"Ge": 47.0, "Se": 31.0, "Te": 22.0}, "how_its_cells_were_made": "A learned potential (a NEP) cooled 6 melts of about 100 atoms (starting temperature 1200 K) at 0.7 K/ps, under 0.3 GPa, and another, PET-MAD, annealed them. VASP, in r²SCAN+rVV10 without spin, then relaxed each glass's atoms and volume at 0 K. The melts were cooled under a load, which was chosen to bring six trial glasses near their measured densities. So fast a quench leaves more disorder than a real glass has, and the composition may really crystallise or unmix.", "cell": "Number 3 of 6. One cell's values scatter about the glass's.", "atoms_in_the_cell": {"Ge": 47, "Se": 31, "Te": 22}, "structure": {"method": "A learned potential's quench, last relaxed in r²SCAN+rVV10 by our DFT code.", "cubic_cell_side_angstrom": 14.169, "positions_angstrom": {"Ge": [[4.29, 2.89, 12.08], [5.04, 2.88, 4.44], [1.92, 9.58, 5.45], [6.49, 13.42, 5.69], [0.03, 12.99, 14.05], [9.57, 9.59, 1.3], [5.58, 9.04, 2.32], [13.19, 7.39, 0.13], [4.71, 11.15, 9.81], [8.54, 5.71, 0.38], [11.53, 2.56, 5.66], [9.58, 12.56, 13.45], [4.63, 5.15, 1.59], [8.26, 2.05, 3.82], [10.31, 5.36, 2.24], [10.78, 7.19, 6.24], [1.87, 8.92, 1.78], [13.97, 7.48, 8.48], [6.4, 10.12, 8.24], [14.13, 6.59, 3.53], [10.51, 13.98, 2.62], [10.45, 3.11, 10.22], [3.83, 6.92, 8.42], [13.45, 0.96, 8.65], [7.84, 3.94, 12.97], [6.21, 7.0, 5.35], [3.16, 0.72, 12.46], [7.25, 4.78, 10.67], [7.26, 10.25, 12.6], [4.05, 10.66, 4.16], [0.38, 3.36, 8.6], [2.25, 5.09, 9.73], [14.17, 2.11, 12.23], [13.08, 9.79, 8.07], [3.32, 4.47, 5.49], [12.57, 2.67, 3.23], [4.82, 10.63, 12.21], [6.64, 14.15, 11.6], [1.78, 12.45, 8.34], [7.86, 8.21, 8.91], [1.05, 9.65, 12.18], [12.09, 5.87, 8.11], [1.29, 1.46, 5.04], [8.8, 11.1, 4.61], [14.11, 12.85, 10.2], [9.28, 8.8, 12.1], [2.87, 14.08, 3.92]], "Se": [[5.83, 3.0, 13.92], [11.12, 9.6, 6.72], [8.21, 12.13, 11.29], [12.79, 0.46, 2.26], [3.44, 8.9, 12.93], [4.5, 1.21, 2.79], [12.41, 11.07, 9.92], [0.9, 7.03, 10.53], [13.4, 4.4, 6.64], [5.1, 5.27, 7.03], [1.64, 1.06, 10.63], [9.87, 6.59, 12.74], [9.95, 0.41, 4.87], [8.96, 4.56, 9.05], [12.0, 3.99, 1.27], [6.37, 7.04, 10.42], [2.61, 10.3, 9.14], [5.1, 9.05, 6.56], [0.2, 9.14, 3.75], [0.8, 3.18, 3.47], [2.6, 4.58, 12.13], [8.4, 6.91, 7.01], [14.11, 9.73, 0.37], [1.14, 6.51, 1.27], [6.52, 1.65, 6.1], [6.48, 4.33, 3.1], [1.52, 12.08, 12.2], [0.35, 11.16, 6.63], [9.93, 8.84, 9.84], [7.71, 11.24, 0.57], [6.95, 12.51, 3.58]], "Te": [[5.48, 3.06, 9.8], [12.49, 14.02, 12.06], [11.66, 7.62, 2.54], [10.8, 1.22, 8.49], [3.95, 12.74, 6.01], [13.38, 0.29, 6.02], [7.95, 12.13, 7.5], [9.7, 2.14, 12.52], [3.97, 7.16, 3.53], [2.4, 12.05, 2.42], [6.26, 7.03, 0.32], [11.13, 10.29, 13.11], [12.53, 4.63, 10.53], [7.94, 8.67, 3.61], [2.63, 2.31, 7.1], [1.49, 1.21, 0.26], [9.66, 4.48, 4.63], [1.64, 7.13, 6.61], [4.92, 13.02, 13.47], [11.05, 11.41, 2.69], [4.91, 13.7, 9.54], [8.62, 0.9, 1.26]]}}, "density": {"method": "The volume that VASP's r²SCAN+rVV10 gave after the learned potential's quench.", "known_error": "It was about 4% under the measured density in 32 chalcogenide glasses and films.", "g_per_cm3": 5.06}, "thermal_conductivity": {"method": "Calculated by the harmonic theory of Allen and Feldman, in r²SCAN+rVV10 without spin, by our plane-wave PAW DFT code. That relaxed the cell's atoms again at its volume, to 0.003 eV/Å, and found its force constants by perturbation theory, at 300 eV and Γ. They were interpolated to 4×4×4 wavevectors. The long-ranged forces of the Born charges are left out in this cell, where the filled and empty levels at that k-point, which may be a defect's, lie within 0.5 eV, and the levels there are smeared by 0.05 eV. A mode's diffusivity sums its couplings to the others by the heat flux, and we gave that sum's delta function a Gaussian's standard deviation of 0.38 meV, which is four spacings of the lower half of the modes. The modes have Bose–Einstein statistics, and the structure is frozen at every temperature. Anharmonicity, the long free paths of sound waves, any electrons' heat and a film's interfaces are left out.", "known_error": "It usually reads low, and it failed its check on changes. For about 35 chalcogenide glasses and films at room temperature, it gave a median of about 0.75 of the measured value, and 0.6 to 1.15 for eight in ten. Most bulk selenides read about 0.7, as did Ge₂Sb₂Te₅, the best-measured film, while one laboratory's films and two Te-rich glasses mostly read high. It followed the changes among bulk Ge–Ga–Se glasses, but among like tellurides it did worse than assuming none. Other temperatures are unchecked, and many such glasses soften or crystallise below 600 K.", "at_300_k_w_per_m_k": 0.173, "along_x_y_and_z_at_300_k_w_per_m_k": [0.183, 0.176, 0.161], "by_temperature_w_per_m_k": {"100 K": 0.157, "150 K": 0.167, "200 K": 0.17, "250 K": 0.172, "300 K": 0.173, "400 K": 0.174, "500 K": 0.175, "600 K": 0.175}}, "run_times": ["r²SCAN+rVV10 relaxation, perturbation theory and Allen–Feldman sums in our DFT code (100 atoms): 907 s on 16 vCPUs (AMD EPYC)."]}